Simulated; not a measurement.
{"formula": "Ba5In4Te4S7", "space_group": "Imm2", "property": "the gap and the moments in a hybrid functional", "method": {"name": "a hybrid functional, starting from the crystal as relaxed in r²SCAN+rVV10", "program": "dft", "settings": {"hybrid": "PBE0"}, "run_in": "PBE0", "as_run": ["The DFT code calculated the crystal as relaxed in r²SCAN+rVV10, with no atom moved, in PBE0, which has 25% exact exchange at every range, with the rest of exchange and correlation from PBE."], "in_general": "Bands and any moments are made self-consistent in the hybrid from the ground state's magnetic order, with atoms held and without spin–orbit coupling. The less a crystal screens, the more exact exchange it needs. In our tests against 125 nonmagnetic solids' measured gaps, HSE06 was mostly nearer where PBE0 gave under 5 eV, which averaged 0.5 too wide. PBE0 was nearer above. Beyond 6.5 eV both fell short. The DFT code gives the levels and the moments, and our own scripts find the band edges among them.", "caveats": ["Spin–orbit coupling, which is left out, may narrow this gap. In our tests on 257 tellurides, pooled over methods from PBE and r²SCAN to hybrids and G₀W₀, it took 0.2 eV off the gap in the median, and up to 0.6."]}, "notes": ["The DFT code calculated the crystal as relaxed in r²SCAN+rVV10, with no atom moved, in PBE0, which has 25% exact exchange at every range, with the rest of exchange and correlation from PBE."], "values": {"band_gap_by_PBE0_in_eV": 2.7}, "structure": {"cell": {"a": 4.391, "b": 39.104, "c": 7.361}, "sites": [["Ba", "2a", 0, 0, 0], ["Ba", "4d", 0, 0.1134, 0.1506], ["Ba", "4d", 0, 0.1846, 0.6505], ["In", "4d", 0, 0.302, 0.6298], ["In", "4d", 0, 0.4458, 0.0092], ["Te", "4d", 0, 0.0893, 0.6524], ["Te", "4d", 0, 0.2407, 0.0633], ["S", "2b", 0, 0.5, 0.1831], ["S", "4d", 0, 0.3418, 0.8835], ["S", "4d", 0, 0.3474, 0.3977], ["S", "4d", 0, 0.4476, 0.6744]], "relaxed_in": "r²SCAN+rVV10", "starting_structure": "a measured one from the Crystallography Open Database"}, "notes_on_the_results": {"notes": ["Band gap (PBE0): 2.70 eV, direct, at Γ. The valence bands are as high at the zone-boundary point k = (0, 1, 0), to within 0.01 eV. Spin–orbit coupling, which is left out, may narrow this gap. In our tests on 257 tellurides, pooled over methods from PBE and r²SCAN to hybrids and G₀W₀, it took 0.2 eV off the gap in the median, and up to 0.6. r²SCAN+rVV10's own gap is 1.66 eV, and direct. Here k is in the reciprocal axes of the conventional cell."]}, "run_times": {"this_calculation": ["PBE0 single point with band energies (20 atoms, 36 k-points, bands at 3 k-points): 77 s on 32 vCPUs (AMD EPYC)."]}}